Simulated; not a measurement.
{"formula": "K2LiAlH6", "space_group": "R-3m", "property": "lattice thermal conductivity", "of": {"temperature_K": 300}, "method": {"name": "the phonons' Boltzmann equation with three-phonon, four-phonon and isotope scattering, and wave-like tunnelling between branches, on forces from r²SCAN", "program": "The DFT code, phono3py 4.13 and FourPhonon 1.3, with our own scripts for the force constants", "known_error": "In our test of r²SCAN near 300 K on 44 crystals that are bonded in three dimensions, it lay typically 13% above single crystals' measured values and 50% above polycrystals', and one in ten was off by a factor of 2. None of those was a metal or a magnet, or held hydrogen."}, "notes": ["The crystal is taken as perfectly ordered, and any mixing of its elements on one kind of site, as in a solid solution, would usually lower the conductivity, and greatly if their masses differ widely.", "The conductivity is a mean over directions, for the perfect lattice as it is at 0 K, whether or not that survives to this temperature.", "The force constants were fitted to the forces in 70 randomly displaced supercells, with Born charges found by perturbation theory with r²SCAN.", "The strongest bonds set the cubic forces' share, which says little of a loosely held atom.", "The carriers' medians are weighted by the heat that each mode carries, and that of the free path needn't be the product of the other two. These medians follow whichever modes still carry the heat, so more scattering can raise them.", "Branches are counted from the lowest at each wavevector.", "The phonons' mesh has 441 wavevectors, and a listed mode's share of the heat is that of all its equivalent wavevectors together. The modes nearest Γ also stand for the longer waves that the mesh misses, so their shares, and those of the lowest frequencies, depend on the mesh.", "Tunnelling between branches is in the conductivity, and is left out of the shares of the heat and of the medians.", "Hydrogen's zero-point motion is large, and its effect on the force constants is left out. In our test, r²SCAN gave LiH 1.5 times its measured conductivity, and NaH 3 times a pressed pellet's.", "An element's sites are numbered in the order in which the structure lists them.", "Wavevectors q are in the reciprocal axes of the conventional cell.", "The remaining notes are on the crystal's structure and ground state.", "The gap in r²SCAN is typically 20 to 30% too narrow, by our tests."], "values": {"conductivity_W_per_m_K": 4.9, "conductivity_by_axis_W_per_m_K": {"a": 5.1, "b": 5.1, "c": 4.5}, "isotopically_pure_conductivity_W_per_m_K": 4.9, "conductivity_in_100_nm_grains_W_per_m_K": 3.2, "conductivity_by_axis_within_one_100_nm_grain_W_per_m_K": {"a": 3.3, "b": 3.3, "c": 2.9}, "frequency_below_which_heat_is_carried_in_100_nm_grains_cm-1": {"50%": 71, "90%": 136}, "percent_of_heat_by_the_lowest_three_branches_in_100_nm_grains": 77, "lattice_thermal_diffusivity_mm2_per_s": 2.7, "isochoric_heat_capacity_MJ_per_m3_K": 1.8, "heat_carriers": {"median_free_path_nm": 54, "median_speed_km_per_s": 3.5, "median_lifetime_ps": 14, "percent_of_heat_capacity_that_carries_half_the_heat": 0.7}, "frequency_below_which_heat_is_carried_cm-1": {"50%": 64, "90%": 119}, "percent_of_heat_by_frequency_cm-1": {"0 to 40": 15, "40 to 60": 19, "60 to 80": 41, "80 to 100": 12, "100 to 120": 3, "120 to 140": 3, "140 to 160": 3, "over 160": 4}, "percent_of_heat_by_branch": {"1": 26, "2": 30, "3": 28, "4": 3, "5": 2, "6": 0, "7 to 60": 10}, "modes_that_carry_the_most_heat": [{"branch": 3, "at": "q = (1/7, 0, 0)", "equivalent_wavevectors": 6, "frequency_cm-1": 60, "speed_km_per_s": 5.8, "lifetime_ps": 15, "percent_of_heat": 5.3}, {"branch": 3, "at": "q = (1/7, 0, 1/3)", "equivalent_wavevectors": 6, "frequency_cm-1": 64, "speed_km_per_s": 5.6, "lifetime_ps": 16, "percent_of_heat": 4.8}, {"branch": 2, "at": "q = (1/7, 0, 0)", "equivalent_wavevectors": 6, "frequency_cm-1": 38, "speed_km_per_s": 3.6, "lifetime_ps": 31, "percent_of_heat": 4.5}, {"branch": 3, "at": "q = (0, 1/7, 1/3)", "equivalent_wavevectors": 6, "frequency_cm-1": 63, "speed_km_per_s": 5.7, "lifetime_ps": 12, "percent_of_heat": 3.5}, {"branch": 1, "at": "q = (0, 1/7, 1/3)", "equivalent_wavevectors": 6, "frequency_cm-1": 41, "speed_km_per_s": 3.6, "lifetime_ps": 24, "percent_of_heat": 3.0}, {"branch": 3, "at": "q = (0, 0, 1/3)", "equivalent_wavevectors": 2, "frequency_cm-1": 27, "speed_km_per_s": 6.6, "lifetime_ps": 57, "percent_of_heat": 3.0}, {"branch": 2, "at": "q = (0, 1/7, 1/3)", "equivalent_wavevectors": 6, "frequency_cm-1": 42, "speed_km_per_s": 3.9, "lifetime_ps": 20, "percent_of_heat": 2.9}, {"branch": 3, "at": "q = (1/7, 0, 2/3)", "equivalent_wavevectors": 6, "frequency_cm-1": 74, "speed_km_per_s": 5.2, "lifetime_ps": 15, "percent_of_heat": 2.8}], "heat_capacity_weighted_anharmonic_linewidth_percent_of_frequency": 2.6, "cubic_forces_at_classical_thermal_displacements_percent_of_harmonic": 20, "four_phonon_percent_of_heat_carrying_phonons_scattering": 8, "tunnelling_percent_of_conductivity": 5}, "structure": {"cell": {"a": 5.564, "c": 27.142}, "sites": [["K", "6c", 0, 0, 0.127], ["K", "6c", 0, 0, 0.2863], ["Li", "6c", 0, 0, 0.4075], ["Al", "3a", 0, 0, 0], ["Al", "3b", 0, 0, 0.5], ["H", "18h", 0.1445, 0.8555, 0.4608], ["H", "18h", 0.1512, 0.8488, 0.0372]], "relaxed_in": "r²SCAN", "starting_structure": "a calculated one from the Materials Project"}, "ground_state": {"method": "r²SCAN", "program": "dft", "energy_above_hull_meV_per_atom": 0, "magnetic_order": "none"}, "notes_on_the_results": {"notes": ["The conductivity would be 10% higher without four-phonon scattering, and 1% lower in the relaxation-time approximation.", "Our own correction for the longest sound waves, which phono3py's mesh samples poorly, gives 15% of the conductivity.", "The grains' walls are taken to scatter every phonon. The conductivity in grains includes 0.23 W/(m K) of tunnelling, which was calculated again with the walls' scattering added to the modes' widths. The values by axis within one grain include tunnelling.", "Tunnelling isn't calculated again for the mean values without four-phonon scattering and with one isotope of each element, but is held at 0.23 W/(m K).", "By the fitted force constants, the lowest optical mode at Γ is 104 cm⁻¹, moving the atoms mostly perpendicular to c, with 79% of its kinetic energy on K (42% on K1 and 37% on K2) and 18% on Al; and the lowest mode of the waves that double the cell, at q = (0, 0, 3/2), is 62 cm⁻¹, moving the atoms mostly perpendicular to c, with 69% of its kinetic energy on K (63% on K2) and 20% on Al (20% on Al1). A mode can be low because its atoms are heavy, so these shares needn't show which atom is held most loosely.", "A separate calculation of its harmonic spectrum, by frozen waves, found no imaginary mode at its own wavevectors."]}, "run_times": {"this_property": ["Drawing of randomly displaced supercells: 3 s on 4 vCPUs (Intel Xeon).", "r²SCAN single point, 74 runs: from 6 s (60 atoms, 2×2×2 k-mesh) to 21 s (100 atoms, 12 k-points) on 16 vCPUs (AMD EPYC), summing to 12 min.", "r²SCAN DFPT permittivity and Born charges with their ground state (20 atoms, 32 k-points, further k-points of its own for the field's response): 10 s on 16 vCPUs (AMD EPYC).", "phono3py and FourPhonon, phonon Boltzmann transport with three-phonon scattering and randomly sampled four-phonon processes, after a fit of force constants to given forces (20 atoms, 441 three-phonon q-points): 5.6 min on 16 vCPUs (Intel Xeon).", "Together these used 4.7 vCPU-hours."]}}